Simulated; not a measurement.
{"formula": "Cu2RhF6", "space_group": "Pnnm", "property": "dielectric response", "method": {"name": "PBEsol+U (U = 7 eV on Cu) perturbation theory, at 0 K", "program": "dft", "known_error": "In our tests of PBEsol on magnetic insulators, nearly all with a U, the electronic permittivity was typically 17% above the measured one (17 crystals, whose mean errors ran from 5 to 40%), and the static one typically 15% off, mostly too high, and at worst by about 43% (19, many measured at room temperature)."}, "notes": ["HSE06, or a U, can also open a gap in a crystal that is really a metal, and an insulator's response then doesn't apply to it.", "The remaining notes are on the crystal's structure and ground state.", "Without a U, r²SCAN can turn an insulating oxide or halide with moments into a metal.", "r²SCAN can give a metal moments that are too large, or that the real one lacks, and can choose the wrong order."], "caution": "Some of these results are doubtful; see the notes after them.", "structure": {"cell": {"a": 4.689, "b": 5.659, "c": 8.69}, "sites": [["Cu", "4e", 0, 0, 0.1851], ["Rh", "2c", 0, 0.5, 0], ["F", "4g", 0.1758, 0.1766, 0], ["F", "8h", 0.2444, 0.6444, 0.1633]], "relaxed_in": "r²SCAN", "starting_structure": "a calculated one from the Alexandria database"}, "values": {"static_permittivity": null, "electronic_permittivity": null, "ionic_permittivity": null, "refractive_index": null, "principal_refractive_indices": null, "birefringence": null, "reflectance_below_the_gap": null, "electronic_polarisability_Å3_per_formula_unit": null, "static_permittivity_tensor": null, "electronic_permittivity_tensor": null, "born_charges_e": null, "infrared_active_frequencies_cm-1": null, "permittivity_that_each_adds": null, "other_optical_frequencies_cm-1": null, "highest_polar_longitudinal_frequency_cm-1": null}, "ground_state": {"method": "r²SCAN", "program": "dft", "energy_above_hull_meV_per_atom": 88, "magnetic_order": "ferromagnetic", "kind_of_order_is_decided_in_this_method": false}, "notes_on_the_results": {"notes": ["No permittivity is given. In r²SCAN the gap is under 0.3 eV, so the crystal was relaxed again in PBEsol+U, with a U of 7 eV on Cu. These results are for that crystal, and the structure that is given is the one from which it began. The new cell is 1.5% larger. In PBEsol+U the crystal has no gap, so it screens a steady field completely.", "The crystal has no gap in r²SCAN, and a separate run found one of 0.18 eV in HSE06.", "The remaining notes are on the crystal's structure and ground state.", "The magnetic order is undecided, since the lowest states are too close to rank with confidence."]}, "run_times": {"this_property": ["PBEsol+U single point, 4 runs (18 atoms, spin-polarised): from 14 s (24 k-points, light settings) to 28 s (36 k-points) on 4 vCPUs (Intel Xeon), summing to 77 s.", "PBEsol+U single point (18 atoms, 392 k-points, spin-polarised): 14 s on 16 vCPUs (AMD EPYC).", "PBEsol+U search for the lowest filling of the orbitals, 2 runs (18 atoms, 12 k-points, spin-polarised, light settings): 12 s to 3.6 min each on 4 vCPUs (Intel Xeon).", "PBEsol+U relaxation (18 atoms, 180 k-points, spin-polarised, 7 steps): 17 s on 16 vCPUs (AMD EPYC).", "PBEsol+U single point with band energies, 2 runs (18 atoms, 392 k-points, spin-polarised): 14 s (bands at 18 k-points) and 27 s (bands at 195 k-points) on 16 vCPUs.", "Together these used 39 vCPU-minutes."]}}